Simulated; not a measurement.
{"material": "amorphous Si₇₈Zr₂₂ oxynitride with 29% N", "nominal_atomic_percent": {"N": 18.44, "O": 45.15, "Si": 28.4, "Zr": 8.01}, "how_its_cells_were_made": "The learned potential PET-MAD-S 1.6 cooled 6 melts of about 98 atoms (starting temperature 3600 to 4500 K) at 79 to 98 K/ps, with its pressure corrected to DFT's, to 45% of their starting temperature, and then to 300 K in a few ps. VASP, in r²SCAN+rVV10 without spin, then relaxed each glass's atoms and volume at 0 K. Springs kept the hot anions from pairing. So fast a quench leaves more disorder than a real glass has, and the composition may really crystallise or unmix.", "cell": "Number 5 of 6. One cell's values scatter about the glass's.", "atoms_in_the_cell": {"N": 18, "O": 43, "Si": 28, "Zr": 7}, "structure": {"method": "A learned potential's quench, last relaxed in r²SCAN+rVV10 by our DFT code.", "cubic_cell_side_angstrom": 10.791, "positions_angstrom": {"N": [[6.34, 0.35, 0.06], [7.22, 2.92, 10.63], [7.98, 9.84, 3.69], [9.99, 8.17, 7.78], [10.23, 2.83, 3.91], [0.29, 1.16, 5.93], [7.57, 6.68, 2.34], [5.08, 2.94, 1.06], [4.49, 8.95, 7.04], [7.05, 8.83, 8.27], [10.09, 5.69, 3.13], [9.73, 7.92, 4.74], [7.92, 4.31, 3.96], [3.65, 10.2, 1.77], [10.03, 8.24, 1.96], [10.75, 5.73, 8.51], [5.44, 5.51, 2.76], [0.78, 1.53, 8.76]], "O": [[1.76, 1.47, 1.79], [8.42, 6.78, 9.44], [2.81, 5.2, 3.02], [5.4, 0.31, 8.34], [8.82, 9.59, 9.79], [3.68, 6.33, 5.33], [8.94, 1.28, 8.03], [0.63, 10.04, 0.49], [2.92, 1.06, 10.09], [2.0, 7.78, 7.96], [10.41, 10.45, 3.69], [8.78, 9.87, 6.19], [6.34, 10.64, 5.87], [3.74, 8.92, 9.64], [7.96, 1.81, 5.28], [3.31, 2.34, 7.83], [4.15, 4.44, 6.84], [3.71, 1.8, 3.4], [0.44, 7.75, 10.14], [9.13, 3.74, 1.63], [1.4, 7.01, 4.3], [0.69, 9.4, 5.93], [2.51, 10.44, 7.92], [9.34, 4.09, 9.78], [5.82, 2.68, 7.1], [10.67, 5.57, 5.81], [6.1, 5.56, 0.19], [7.26, 1.65, 2.32], [10.61, 3.28, 6.85], [5.47, 6.57, 7.44], [6.26, 5.56, 5.28], [4.94, 3.96, 9.35], [1.94, 3.22, 5.16], [2.09, 10.76, 4.04], [8.48, 4.62, 7.04], [2.08, 8.0, 1.34], [5.22, 3.39, 4.53], [4.94, 7.8, 1.19], [3.94, 0.59, 5.98], [9.82, 6.01, 0.57], [9.65, 1.7, 0.23], [6.75, 8.15, 5.69], [3.63, 7.87, 3.37]], "Si": [[5.03, 10.58, 6.82], [0.76, 10.65, 4.93], [6.44, 1.8, 0.94], [6.87, 5.58, 3.64], [2.81, 0.61, 2.7], [0.41, 2.74, 5.25], [9.58, 5.69, 9.81], [2.89, 6.54, 3.93], [9.43, 4.12, 3.18], [5.98, 6.53, 1.52], [3.16, 8.93, 8.12], [4.64, 3.33, 7.95], [9.99, 8.79, 6.22], [5.98, 8.1, 7.18], [5.86, 3.97, 10.7], [8.55, 8.3, 8.82], [7.42, 9.58, 5.28], [10.07, 4.89, 7.14], [10.68, 6.52, 4.48], [3.56, 8.49, 1.9], [10.42, 1.62, 7.53], [8.85, 3.11, 0.18], [2.39, 1.14, 8.53], [4.88, 5.77, 6.17], [0.53, 7.39, 8.55], [9.47, 9.04, 3.42], [0.6, 8.46, 0.82], [9.28, 6.66, 1.95]], "Zr": [[4.42, 10.52, 10.58], [7.46, 0.09, 9.05], [0.75, 1.1, 0.12], [8.64, 1.16, 3.62], [4.26, 3.81, 2.76], [7.25, 3.55, 5.8], [3.75, 2.42, 5.45]]}}, "density": {"method": "The volume that VASP's r²SCAN+rVV10 gave after the learned potential's quench.", "known_error": "It was 4% from the measured density (root mean square) in 45 oxide glasses and dense films.", "g_per_cm3": 3.13}, "thermal_conductivity": {"method": "Calculated by the harmonic theory of Allen and Feldman, in r²SCAN+rVV10 without spin, by our plane-wave PAW DFT code. That relaxed the cell's atoms again at its volume, to 0.003 eV/Å, and found its force constants by perturbation theory, at 500 eV and Γ. They were interpolated to 4×4×4 wavevectors, with the long-ranged forces of the Born charges. A mode's diffusivity sums its couplings to the others by the heat flux, and we gave that sum's delta function a Gaussian's standard deviation of 1.6 meV, which is four spacings of the lower half of the modes. The modes have Bose–Einstein statistics, and the structure is frozen at every temperature. Anharmonicity, the long free paths of sound waves, any electrons' heat and a film's interfaces are left out.", "known_error": "It usually reads low, and it failed its check on films. For about 55 bulk oxide glasses at room temperature, it gave a median 0.8 of the measured value, and 0.65 to 1.1 for eight in ten. About a quarter of those were measured as diffusivities, which we multiplied by our own heat capacities. For 19 oxide and nitride films the median was 0.8 too, but that range was 0.5 to 1.6, and it predicted the changes between one laboratory's films no better than assuming none. In–Zn and In–Ga–Zn oxides read 0.45 to 0.75, and no oxide of Hf or Zr could be checked. Other temperatures are nearly unchecked, and the cold values can be much lower still, as Si₃N₄'s was at 100 K.", "at_300_k_w_per_m_k": 0.837, "along_x_y_and_z_at_300_k_w_per_m_k": [0.859, 0.824, 0.827], "by_temperature_w_per_m_k": {"100 K": 0.38, "150 K": 0.546, "200 K": 0.67, "250 K": 0.764, "300 K": 0.837, "400 K": 0.939, "500 K": 1.0, "600 K": 1.05}}, "dielectric_response": {"method": "Perturbation theory in r²SCAN+rVV10 by our DFT code, on a shifted 2×2×2 mesh, with the ions' part from the harmonic modes at Γ. One soft mode can dominate that part in a cell.", "known_error": "These weren't themselves checked against measurements. In 356 oxide cells both constants were a median 2% above those of a method in VASP, whose static constant erred by about 25% against measured oxides. That one was 1.6 to 1.8 times too high for five of nine films with much La or Zr, and only 0.4 to 0.6 of the four highest measured constants, those of Nb₂O₅, SrTa₂O₆, LaLuO₃ and a bismuth borate.", "electronic_dielectric_constant": 3.16, "static_dielectric_constant": 7.3, "mean_born_charges_e": {"N": -2.26, "O": -1.94, "Si": 3.33, "Zr": 4.37}}, "run_times": ["r²SCAN+rVV10 relaxation, perturbation theory with a field and Allen–Feldman sums in our DFT code (96 atoms): 379 s on 16 vCPUs (AMD EPYC)."]}